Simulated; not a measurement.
{"formula": "Co5Si3", "space_group": "P6_3/mcm", "property": "relaxed structure and formation energy", "method": {"name": "r²SCAN", "program": "dft", "known_error": "On magnetic metals in our tests, it missed measured formation enthalpies by 0.08 eV per atom and volumes by 2% on average. Its competing phases and elements may have used one too. Put on one zero, their energies agreed within 0.13 meV per atom in nine of ten, but about one magnetic run in fifty ended in another state."}, "notes": ["A learned potential took the relaxation's first steps, and DFT finished it. No distortion of lower symmetry was looked for, except any that an order of spins or orbitals brings, so the crystal may be unstable against one.", "The hull is built from a list of measured and predicted phases of these elements, in the same method. Most of those were relaxed by a learned potential and then loosely by DFT, which in a few left the potential's cell as it was.", "In our tests the cohesive energies of 22 transition metals missed by 0.4 eV per atom on average, and a compound carries its elements' errors in proportion.", "The states at the Fermi level are averaged over about 0.1 eV.", "A label such as Co1 counts that element's sites, in the structure's order.", "The formation energy is relative to ferromagnetic fcc Co (lower in r²SCAN than its usual form) and diamond Si.", "r²SCAN puts the magnetic metals Cr, Fe and Co too low in energy beside many of their compounds, so one that has been made can seem unstable, most of all where that element is among its competing phases. In our tests, the formation energies of CoSb, Co₂P, Zr₂Co, HfCo₂, FeGe, FeSi and Cr₃Si lay about 0.1 to 0.2 eV per atom above measured ones, but those of Pt's alloys with Cr or Fe (CrPt₃, FePt, FePt₃ and Fe₃Pt) lay about as far below.", "r²SCAN can give a metal moments that are too large, or that the real one lacks, and can choose the wrong order."], "values": {"formation_energy_eV_per_atom": -0.312, "energy_above_hull_meV_per_atom": 47, "cohesive_energy_eV_per_atom": 5.02, "band_gap_eV": 0.0, "states_at_fermi_level_per_eV_per_atom": 0.59, "unenhanced_sommerfeld_coefficient_mJ_per_K2_per_mol_of_atoms": 1.39, "density_g_per_cm3": 7.2, "volume_Å3_per_atom": 10.93, "magnetic_order": "ferromagnetic", "kind_of_order_is_decided_in_this_method": true, "net_moment_μB_per_formula_unit": 4.71, "dimensions_of_bonding": 3, "is_polar": false, "nearest_neighbours_Å": {"Co–Si": 2.27, "Co–Co": 2.31}, "neighbours": {"Co1": "8 Co (2 at 2.31 and 6 at 2.76 Å) and 6 Si at 2.34 Å", "Co2": "5 Si (2 at 2.27, 1 at 2.34 and 2 at 2.48 Å) and 10 Co (4 at 2.76, 4 at 2.86 and 2 at 2.92 Å)", "Si": "9 Co (2 at 2.27, 5 at 2.34 and 2 at 2.48 Å)"}, "shortest_distances_of_other_pairs_Å": {"Si–Si": 2.73}, "lowest_mixture_of_other_formulas": [{"formula": "Co3Si", "space_group": "Fm-3m", "share_of_atoms": 0.5, "formation_energy_eV_per_atom": -0.24, "structure_is_by_analogy": true}, {"formula": "CoSi", "space_group": "P2_13", "share_of_atoms": 0.5, "formation_energy_eV_per_atom": -0.479, "structure_is_from": "the Materials Project"}], "energy_above_that_mixture_meV_per_atom": 47}, "structure": {"cell": {"a": 6.606, "c": 4.627}, "sites": [["Co", "4d", "1/3", "2/3", 0], ["Co", "6g", 0.2548, 0, 0.25], ["Si", "6g", 0.6092, 0, 0.25]], "relaxed_in": "r²SCAN", "before_relaxation": {"source": "a calculated one from the Alexandria database", "space_group": "P6_3/mcm", "cell": {"a": 6.585, "c": 4.722}, "sites": [["Co", "4d", "1/3", "2/3", 0], ["Co", "6g", 0.2489, 0, 0.25], ["Si", "6g", 0.6048, 0, 0.25]]}}, "notes_on_the_results": {"notes": ["Another structure of this formula, one built by analogy in space group Pbam, lies 41 meV per atom below the crystal. That structure has a formation energy of −0.353 eV per atom and 10.4 Å³ per atom, and is listed with 16 atoms in its primitive cell. On its own mesh of k-points, that structure's gap is zero in r²SCAN.", "The relaxed crystal is itself among the listed phases, one built by analogy with a form of Fe₅Si₃."]}, "run_times": {"relaxation_and_ground_state": ["The learned potential PET-OMat, first guess at the structure, which DFT may not use (16 atoms): 9 s on 4 vCPUs (Intel Xeon).", "r²SCAN single point, 9 runs (16 atoms): from 14 s (80 k-points, spin-polarised) to 63 s (216 k-points, spin-polarised, light settings) on 4 vCPUs, summing to 4.3 min.", "r²SCAN single point (32 atoms, 288 k-points, spin-polarised): 2.5 min on 16 vCPUs (AMD EPYC).", "r²SCAN relaxation (16 atoms, 288 k-points, spin-polarised, 7 steps): 63 s on 4 vCPUs (Intel Xeon Platinum 8375C).", "r²SCAN relaxation, 3 runs (spin-polarised): from 60 s (16 atoms, 252 k-points, 6 steps) to 4.9 min (32 atoms, 144 k-points, 8 steps) on 16 vCPUs, summing to 7.8 min.", "r²SCAN single point, 4 runs (spin-polarised, light settings): from 75 s (16 atoms, 216 k-points) to 12 min (32 atoms, 144 k-points) on 4 vCPUs, summing to 19 min.", "r²SCAN single point (16 atoms, 216 k-points, spin-polarised, light settings): 2.0 min on 16 vCPUs (AMD EPYC).", "r²SCAN single point, with its SCF unconverged (16 atoms, 216 k-points, spin-polarised, light settings): 7.1 min on 4 vCPUs (Intel Xeon 6975P-C).", "r²SCAN single point with band energies (16 atoms, 704 k-points, bands at 120 k-points, spin-polarised): 2.3 min on 4 vCPUs (Intel Xeon Platinum 8175M).", "Together these used 5.5 vCPU-hours."]}}